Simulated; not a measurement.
{"formula": "YAg2ScS4", "space_group": "P2/m", "property": "band gap", "method": {"name": "HSE06, without phonons or spin–orbit coupling, but for the values that name the coupling", "program": "dft", "known_error": "In our tests on 80 compounds of Cu or Ag, HSE06 missed the measured gap by 0.35 eV on average, and was usually too narrow."}, "notes": ["Coordinates of k are in the reciprocal axes of the conventional cell."], "structure": {"cell": {"a": 6.747, "b": 3.89, "c": 6.716, "beta": 111.45}, "sites": [["Ag", "1a", 0, 0, 0], ["Ag", "1e", 0.5, 0.5, 0], ["Y", "1f", 0, 0.5, 0.5], ["Sc", "1g", 0.5, 0, 0.5], ["S", "2m", 0.2641, 0, 0.7333], ["S", "2n", 0.2598, 0.5, 0.269]], "relaxed_in": "r²SCAN", "starting_structure": "a calculated one from the Alexandria database"}, "values": {"band_gap_eV": 2.51, "gap_type": "indirect", "valence_top_at": "zone-boundary point k = (0, 0, 0.5)", "conduction_bottom_at": "zone-boundary point k = (0.5, 0.5, 0)", "least_direct_gap_eV": 2.58, "least_direct_gap_at": "zone-boundary point k = (0, 0, 0.5)", "band_gap_with_spin_orbit_eV": 2.5}, "ground_state": {"method": "r²SCAN", "program": "dft", "energy_above_hull_meV_per_atom": 45, "band_gap_eV": 1.76, "magnetic_order": "none"}, "notes_on_the_results": {"notes": ["The gap with spin–orbit coupling is HSE06's, less the 0.01 eV that the coupling takes from the gap in r²SCAN on this structure."]}, "run_times": {"this_property": ["HSE06 single point with band energies (8 atoms, 54 k-points, bands at 7 k-points): 18 s on 16 vCPUs (AMD EPYC).", "r²SCAN+SOC single point with band energies (8 atoms, 54 k-points, with a search for the band edges over many further k-points): 12 s on 16 vCPUs (AMD EPYC).", "Together these used 8.0 vCPU-minutes.", "Of these, the runs added for a study of the band edges with spin–orbit coupling (methods run: r²SCAN+SOC) used 3.2 vCPU-minutes.", "A calculation may also rest on runs that weren't added for it."]}}